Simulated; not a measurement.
{"material": "Pbcn Mo₂C(111) on R-3m As(0001)", "family": "joints between two conductors", "design": {"substrate": "As", "film": "Mo2C", "fit": 1}, "method": "One abrupt interface between two stoichiometric slabs in vacuum, at 0 K, with the film strained to the substrate. Indices are on the axes of each space group's standard setting. Each crystal was relaxed beforehand in r²SCAN+rVV10 in VASP. The learned potential PET-MAD ranked its faces and endings, and with D3 chose the arrangement, and but for magnetic metals and some other magnets set the film's thinning and inner displacements and each slab's far face, which DFT holds as they are. r²SCAN+rVV10 in our DFT code (PAW, 480 eV, dipole correction) relaxed up to 6 Å on each side of the interface, and the same atoms of each slab alone, for up to three pairs of endings. The values are those of the pair with the highest work of separation less the cost of its two cuts, which is the potential's less what the bare slabs gain in DFT.", "check_against_measurements": {"summary": "The works were compared with published values for 30 pairs. The 6 pairs of solid elements, whose values rest on estimated surface energies, were 0.27 J/m² off (root mean square), but the 24 of a metal on a carbide, nitride or boride, mostly measured as liquid drops and then raised by 28% (the median by which the solid metals' calculated surface energies exceed their liquids' measured surface tensions), were 1.3 J/m² too high on average, and their differences hardly beat predicting none (1.15 against 1.26 J/m²). The work functions of 41 faces, nearly all of elements, were 0.31 eV off, and 0.11 eV too low on average. Works between other compounds, and the distance, are unchecked. About a fifth of the library was added after this comparison: most of its magnets, ordered alloys and semimetals, every crystal of over 24 atoms, and those with Pr, Nd or a noble gas.", "properties": {"work of separation": {"bar": "missed, with an error in a change of 1.18 J/m², against a bar of 0.45 and 1.44 for predicting no change", "least_change_taken_as_resolved": "1.45 J/m²"}, "contact potential": {"bar": "missed, with an error in a change of 0.41 eV, against a bar of 0.30 and 0.82 for predicting no change", "least_change_taken_as_resolved": "0.45 eV"}}}, "warnings": ["Nothing tests how far the two crystals would react in time, or whether this interface could be grown. Other faces, endings or oxygen contents can give very different values."], "caution": "Some of these results are doubtful; see the notes after them.", "substrate": {"formula": "As", "space_group": "R-3m", "lattice_lengths_A": [3.765, 3.765, 10.711], "face": "(0001)", "cells_in_the_ending": 1, "outer_planes_before_relaxing": "As, As at 1.3 Å", "bare_work_function_eV": 4.4}, "film": {"formula": "Mo2C", "space_group": "Pbcn", "lattice_lengths_A": [4.721, 6.046, 5.207], "face": "(111)", "cells_in_the_ending": 1, "outer_planes_before_relaxing": "Mo₂, Mo₂ at 0.9 Å, MoC₂ at 1.3 Å, MoC₂ at 2.0 Å", "on_the_relaxed_bare_face": "each element's outermost atom lies at a depth of 0.0 Å for Mo and 0.8 Å for C", "note": "The lattice lengths are the unstrained crystal's, and the bare levels the strained film's.", "bare_work_function_eV": 4.12}, "fit": "3 cells of Mo₂C(111) on 12 of As(0001), with [1-10] along [1-210], in 147.3 Å² and 240 atoms; the film is strained by +3.3% and −3.2% in the plane and −0.1% along its normal", "values": {"work_of_separation_J_per_m2": 2.42, "shortest_distance_across_A": 2.47, "contact_potential_eV": -0.28}, "standard_errors": {}, "definitions": {"work_of_separation_J_per_m2": "The energy to part the interface into two relaxed slabs, with the film still strained.", "shortest_distance_across_A": "The shortest distance between an atom of the substrate and one of the film.", "contact_potential_eV": "The film's work function less the substrate's, on the bare faces that join."}, "search": ["the learned potential PET-MAD, with D3's dispersion, relaxed 48 placings of 3 pairs of endings, and has a work of separation of 2.38 J/m² for this one", "As ends, before relaxing and in one cell of its face, in As, As at 1.3 Å", "Mo₂C ends, before relaxing and in one cell of its face, in Mo₂, Mo₂ at 0.9 Å, MoC₂ at 1.3 Å, MoC₂ at 2.0 Å"], "other_endings": ["in the same DFT with Mo₂C ending in Mo, Mo₂ at 0.6 Å, MoC₂ at 1.1 Å, MoC₂ at 1.7 Å (the cut goes through a plane of Mo₂, and leaves it partly filled, with Mo), which ranks 0.65 J/m² behind: contact potential −0.37 eV and work of separation 1.78 J/m², with a bare work function of 4.03 eV for Mo₂C and Mo–As nearest across (its joined cell's furthest atom, of As, moved 2.19 Å; less sure, for a rearranged joined cell)", "in the same DFT with Mo₂C ending in Mo₂, MoC₂ at 0.6 Å, MoC₂ at 1.2 Å, Mo₂ at 1.6 Å, which ranks 1.01 J/m² behind: contact potential −0.13 eV and work of separation 1.40 J/m², with a bare work function of 4.27 eV for Mo₂C and Mo–As nearest across (its joined cell's furthest atom, of As, moved 1.00 Å)"], "bonding": "shortest distance across 2.47 Å (Mo–As, the film's atom first); contacts within 1.17 times their covalent radii and 0.7 Å of both atoms' shortest: Mo–As 23.8 per nm² at 2.47–3.07 Å", "structure": {"cell_A": [[-7.531, 0.0, 0.0], [0.0, -19.565, 0.0], [0.0, 0.0, 38.4]], "symbols": "As As As As As As As As As As As As As As As As As As As As As As As As As As As As As As As As As As As As As As As As As As As As As As As As As As As As As As As As As As As As As As As As As As As As As As As As As As As As As As As As As As As As As As As As As As As As As As As As Mo Mo C C Mo Mo C C Mo Mo Mo Mo Mo Mo C C Mo Mo C C Mo Mo Mo Mo Mo Mo C C Mo Mo C C Mo Mo Mo Mo Mo Mo C C Mo Mo C C Mo Mo Mo Mo Mo Mo C C Mo Mo C C Mo Mo Mo Mo Mo Mo C C Mo Mo C C Mo Mo Mo Mo Mo Mo C C Mo Mo C C Mo Mo Mo Mo Mo Mo C C Mo Mo C C Mo Mo Mo Mo Mo Mo C C Mo Mo C C Mo Mo Mo Mo Mo Mo C C Mo Mo C C Mo Mo Mo Mo Mo Mo C C Mo Mo C C Mo Mo Mo Mo Mo Mo C C Mo Mo C C Mo Mo Mo Mo", "substrate_atoms": 96, "positions_from_the_learned_potential_A": [[-1.88, -16.3, 6.59], [-3.76, -15.21, 7.88], [-5.65, -14.13, 10.18], [-1.88, -16.3, 11.46], [-3.77, -15.22, 13.75], [-5.66, -14.12, 15.04], [-1.89, -16.16, 16.98], [-3.07, -15.56, 19.98], [-5.64, -16.3, 6.59], [-7.53, -15.21, 7.88], [-1.88, -14.13, 10.18], [-5.65, -16.3, 11.46], [-0.0, -15.22, 13.75], [-1.87, -14.14, 15.02], [-5.78, -16.23, 17.49], [-0.19, -15.05, 18.57], [-7.53, -13.04, 6.59], [-1.88, -11.95, 7.88], [-3.76, -10.87, 10.18], [-0.0, -13.04, 11.46], [-1.88, -11.96, 13.75], [-3.75, -10.89, 15.03], [-0.35, -12.54, 18.37], [-2.61, -11.96, 19.66], [-1.88, -9.78, 6.59], [-3.76, -8.69, 7.88], [-5.65, -7.61, 10.18], [-1.88, -9.78, 11.46], [-3.77, -8.7, 13.75], [-5.65, -7.62, 15.06], [-3.02, -10.13, 18.0], [-3.61, -8.55, 19.86], [-3.76, -13.04, 6.59], [-5.64, -11.95, 7.88], [-7.53, -10.87, 10.18], [-3.77, -13.04, 11.46], [-5.65, -11.96, 13.75], [-0.01, -10.86, 15.05], [-3.78, -14.78, 17.82], [-5.73, -12.32, 19.56], [-5.64, -9.78, 6.59], [-7.53, -8.69, 7.88], [-1.88, -7.61, 10.18], [-5.65, -9.78, 11.46], [-0.0, -8.7, 13.75], [-1.89, -7.61, 15.06], [-5.44, -10.39, 18.03], [-0.31, -9.18, 19.77], [-7.53, -6.52, 6.59], [-1.88, -5.43, 7.88], [-3.76, -4.35, 10.18], [-0.0, -6.52, 11.46], [-1.88, -5.43, 13.75], [-3.77, -4.35, 15.05], [-0.1, -6.84, 18.72], [-2.03, -5.22, 19.08], [-1.88, -3.26, 6.59], [-3.76, -2.17, 7.88], [-5.65, -1.09, 10.18], [-1.88, -3.26, 11.46], [-3.77, -2.17, 13.75], [-5.64, -1.07, 15.05], [-2.36, -2.99, 18.2], [-5.08, -2.58, 19.84], [-3.76, -6.52, 6.59], [-5.64, -5.43, 7.88], [-7.53, -4.35, 10.18], [-3.77, -6.52, 11.46], [-5.65, -5.43, 13.75], [-0.01, -4.35, 15.05], [-3.73, -6.71, 18.01], [-5.73, -5.31, 18.61], [-5.64, -3.26, 6.59], [-7.53, -2.17, 7.88], [-1.88, -1.09, 10.18], [-5.65, -3.26, 11.46], [-0.0, -2.17, 13.75], [-1.88, -1.08, 15.05], [-6.02, -2.96, 17.61], [-0.33, -2.07, 19.18], [-7.53, -19.56, 6.59], [-1.88, -18.48, 7.88], [-3.76, -17.39, 10.18], [-0.0, -19.57, 11.46], [-1.88, -18.48, 13.75], [-3.76, -17.4, 15.05], [-7.39, -19.47, 17.96], [-1.74, -18.11, 18.69], [-3.76, -19.56, 6.59], [-5.64, -18.48, 7.88], [-7.53, -17.39, 10.18], [-3.77, -19.57, 11.46], [-5.65, -18.48, 13.75], [-0.0, -17.42, 15.04], [-4.16, -19.18, 19.06], [-6.21, -17.74, 19.47], [-2.77, -3.3, 31.81], [-0.15, -2.03, 31.64], [-4.66, -3.85, 31.6], [-0.77, -4.02, 31.81], [-6.43, -18.96, 31.21], [-3.92, -17.69, 31.02], [-0.83, -0.17, 31.06], [-4.48, -0.13, 30.99], [-5.27, -2.04, 30.68], [-2.62, -0.96, 30.45], [-1.29, -17.98, 29.95], [-1.3, -3.58, 29.64], [-0.01, -1.0, 29.13], [-4.98, -19.36, 28.85], [-1.87, -1.76, 28.65], [-5.61, -1.79, 28.67], [-6.18, -3.81, 28.47], [-3.71, -2.49, 28.07], [-5.55, -17.53, 27.9], [-1.75, -17.54, 27.92], [-2.43, -19.51, 27.68], [-7.4, -18.3, 27.38], [-1.04, -2.68, 26.91], [-6.1, -1.43, 26.65], [-4.77, -18.39, 26.15], [-4.73, -4.13, 25.89], [-6.6, -19.18, 25.62], [-2.85, -19.17, 25.66], [-3.42, -1.6, 25.47], [-0.95, -0.29, 25.06], [-5.3, -2.3, 24.93], [-1.52, -2.3, 24.88], [-7.18, -17.36, 24.62], [-7.14, -3.07, 24.38], [-5.8, -0.51, 23.88], [-3.36, -18.81, 23.65], [-4.48, -3.13, 23.19], [-1.97, -1.93, 22.84], [-6.32, -3.91, 22.64], [-2.56, -3.95, 22.69], [-0.68, -19.0, 22.45], [-5.73, -17.78, 22.12], [-2.45, -0.19, 21.84], [-6.36, -0.17, 21.81], [-6.91, -2.13, 21.65], [-4.35, -0.8, 21.41], [-3.0, -17.94, 21.01], [-3.03, -3.57, 20.74], [-0.26, -16.34, 31.81], [-5.17, -15.07, 31.64], [-2.15, -16.9, 31.6], [-5.79, -17.06, 31.81], [-3.92, -12.44, 31.21], [-1.41, -11.17, 31.02], [-5.85, -13.21, 31.06], [-1.97, -13.17, 30.99], [-2.76, -15.08, 30.68], [-0.11, -14.01, 30.45], [-6.31, -11.46, 29.95], [-6.32, -16.62, 29.64], [-5.04, -14.05, 29.13], [-2.47, -12.84, 28.85], [-6.89, -14.81, 28.65], [-3.1, -14.83, 28.67], [-3.67, -16.85, 28.47], [-1.2, -15.53, 28.07], [-3.04, -11.0, 27.9], [-6.77, -11.02, 27.92], [-7.45, -12.99, 27.68], [-4.89, -11.78, 27.38], [-6.06, -15.72, 26.91], [-3.59, -14.47, 26.65], [-2.26, -11.85, 26.15], [-2.2, -17.19, 25.88], [-4.1, -12.65, 25.64], [-0.34, -12.64, 25.67], [-0.92, -14.64, 25.48], [-5.97, -13.35, 25.1], [-2.79, -15.37, 24.94], [-6.57, -15.36, 24.89], [-4.68, -10.83, 24.63], [-4.65, -16.14, 24.41], [-3.25, -13.56, 23.95], [-0.81, -12.25, 23.66], [-2.03, -16.2, 23.16], [-7.02, -14.97, 22.88], [-3.87, -17.01, 22.64], [-0.11, -16.96, 22.55], [-5.73, -12.44, 22.36], [-3.19, -11.25, 22.14], [-0.05, -13.26, 21.89], [-3.86, -13.2, 21.96], [-4.54, -15.09, 21.92], [-1.92, -13.91, 21.5], [-0.48, -11.46, 20.95], [-0.75, -16.52, 20.63], [-5.28, -9.82, 31.81], [-2.66, -8.55, 31.64], [-7.17, -10.38, 31.6], [-3.28, -10.54, 31.81], [-1.41, -5.91, 31.21], [-6.43, -4.65, 31.02], [-3.34, -6.69, 31.06], [-6.99, -6.65, 30.99], [-0.25, -8.56, 30.68], [-5.13, -7.49, 30.45], [-3.8, -4.93, 29.95], [-3.81, -10.1, 29.64], [-2.52, -7.52, 29.13], [-7.49, -6.32, 28.85], [-4.38, -8.29, 28.65], [-0.59, -8.31, 28.67], [-1.16, -10.33, 28.47], [-6.22, -9.01, 28.07], [-0.53, -4.48, 27.9], [-4.26, -4.49, 27.92], [-4.94, -6.47, 27.68], [-2.38, -5.25, 27.38], [-3.55, -9.2, 26.91], [-1.08, -7.95, 26.65], [-7.27, -5.34, 26.16], [-7.22, -10.65, 25.87], [-1.56, -6.15, 25.64], [-5.35, -6.12, 25.66], [-5.92, -8.13, 25.44], [-3.45, -6.83, 25.07], [-0.28, -8.84, 24.92], [-4.04, -8.83, 24.86], [-2.12, -4.31, 24.68], [-2.13, -9.61, 24.38], [-0.73, -7.04, 23.91], [-5.85, -5.76, 23.66], [-7.02, -9.69, 23.13], [-4.47, -8.44, 22.81], [-1.32, -10.45, 22.6], [-5.09, -10.44, 22.59], [-3.15, -5.96, 22.46], [-0.66, -4.72, 22.23], [-5.01, -6.66, 21.85], [-1.28, -6.64, 21.86], [-1.88, -8.58, 21.75], [-6.89, -7.34, 21.32], [-5.39, -4.81, 21.07], [-5.61, -9.91, 20.65]], "relaxed_positions_A": [[-1.88, -16.3, 6.59], [-3.76, -15.21, 7.88], [-5.65, -14.13, 10.18], [-1.88, -16.3, 11.46], [-3.77, -15.22, 13.75], [-5.66, -14.12, 15.05], [-1.91, -16.12, 16.97], [-3.09, -15.56, 19.94], [-5.64, -16.3, 6.59], [-7.53, -15.21, 7.88], [-1.88, -14.13, 10.18], [-5.65, -16.3, 11.46], [0.0, -15.22, 13.75], [-1.86, -14.13, 15.02], [-5.76, -16.19, 17.43], [-0.19, -15.03, 18.54], [-7.53, -13.04, 6.59], [-1.88, -11.95, 7.88], [-3.76, -10.87, 10.18], [0.0, -13.04, 11.46], [-1.88, -11.96, 13.75], [-3.76, -10.87, 15.04], [-0.41, -12.55, 18.3], [-2.69, -11.93, 19.65], [-1.88, -9.78, 6.59], [-3.76, -8.69, 7.88], [-5.65, -7.61, 10.18], [-1.88, -9.78, 11.46], [-3.77, -8.7, 13.75], [-5.65, -7.61, 15.06], [-3.01, -10.03, 17.9], [-3.66, -8.53, 19.84], [-3.76, -13.04, 6.59], [-5.64, -11.95, 7.88], [-7.53, -10.87, 10.18], [-3.77, -13.04, 11.46], [-5.65, -11.96, 13.75], [-0.0, -10.86, 15.06], [-3.79, -14.71, 17.81], [-5.74, -12.28, 19.43], [-5.64, -9.78, 6.59], [-7.53, -8.69, 7.88], [-1.88, -7.61, 10.18], [-5.65, -9.78, 11.46], [0.0, -8.7, 13.75], [-1.88, -7.6, 15.07], [-5.42, -10.27, 17.93], [-0.41, -9.2, 19.64], [-7.53, -6.52, 6.59], [-1.88, -5.43, 7.88], [-3.76, -4.35, 10.18], [0.0, -6.52, 11.46], [-1.88, -5.43, 13.75], [-3.77, -4.35, 15.06], [-0.18, -6.84, 18.57], [-2.1, -5.2, 18.96], [-1.88, -3.26, 6.59], [-3.76, -2.17, 7.88], [-5.65, -1.09, 10.18], [-1.88, -3.26, 11.46], [-3.77, -2.17, 13.75], [-5.63, -1.07, 15.04], [-2.36, -2.96, 18.04], [-5.05, -2.63, 19.85], [-3.76, -6.52, 6.59], [-5.64, -5.43, 7.88], [-7.53, -4.35, 10.18], [-3.77, -6.52, 11.46], [-5.65, -5.43, 13.75], [-0.0, -4.35, 15.06], [-3.83, -6.64, 17.9], [-5.82, -5.28, 18.57], [-5.64, -3.26, 6.59], [-7.53, -2.17, 7.88], [-1.88, -1.09, 10.18], [-5.65, -3.26, 11.46], [0.0, -2.17, 13.75], [-1.88, -1.07, 15.07], [-5.96, -2.96, 17.56], [-0.32, -2.05, 19.05], [-7.53, -19.56, 6.59], [-1.88, -18.48, 7.88], [-3.76, -17.39, 10.18], [0.0, -19.57, 11.46], [-1.88, -18.48, 13.75], [-3.76, -17.39, 15.05], [-7.42, -19.44, 17.83], [-1.7, -18.03, 18.69], [-3.76, -19.56, 6.59], [-5.64, -18.48, 7.88], [-7.53, -17.39, 10.18], [-3.77, -19.57, 11.46], [-5.65, -18.48, 13.75], [-0.0, -17.4, 15.04], [-4.17, -19.27, 19.04], [-6.14, -17.77, 19.4], [-2.73, -3.3, 31.79], [-0.11, -2.03, 31.62], [-4.62, -3.85, 31.59], [-0.73, -4.02, 31.79], [-6.39, -18.96, 31.19], [-3.88, -17.69, 31.0], [-0.79, -0.17, 31.04], [-4.44, -0.13, 30.97], [-5.23, -2.04, 30.67], [-2.58, -0.96, 30.43], [-1.25, -17.98, 29.94], [-1.26, -3.58, 29.62], [0.02, -1.0, 29.11], [-4.95, -19.36, 28.83], [-1.83, -1.77, 28.63], [-5.58, -1.79, 28.65], [-6.14, -3.81, 28.45], [-3.67, -2.49, 28.05], [-5.51, -17.53, 27.88], [-1.71, -17.54, 27.9], [-2.39, -19.51, 27.66], [-7.36, -18.3, 27.36], [-1.0, -2.68, 26.89], [-6.06, -1.43, 26.63], [-4.74, -18.39, 26.12], [-4.69, -4.14, 25.86], [-6.57, -19.19, 25.6], [-2.82, -19.19, 25.64], [-3.4, -1.63, 25.45], [-0.93, -0.28, 25.03], [-5.29, -2.32, 24.88], [-1.5, -2.31, 24.85], [-7.18, -17.37, 24.6], [-7.12, -3.11, 24.33], [-5.79, -0.54, 23.82], [-3.35, -18.84, 23.61], [-4.49, -3.11, 23.1], [-1.98, -1.9, 22.84], [-6.32, -3.95, 22.57], [-2.59, -3.94, 22.65], [-0.69, -19.0, 22.44], [-5.77, -17.77, 22.05], [-2.44, -0.2, 21.76], [-6.4, -0.16, 21.75], [-6.96, -2.14, 21.58], [-4.37, -0.81, 21.39], [-3.03, -17.94, 20.98], [-2.9, -3.51, 20.68], [-0.22, -16.34, 31.79], [-5.13, -15.07, 31.62], [-2.11, -16.9, 31.59], [-5.75, -17.06, 31.79], [-3.88, -12.44, 31.19], [-1.37, -11.17, 31.0], [-5.81, -13.21, 31.04], [-1.93, -13.17, 30.97], [-2.72, -15.08, 30.67], [-0.07, -14.01, 30.43], [-6.27, -11.46, 29.94], [-6.28, -16.62, 29.62], [-5.0, -14.05, 29.11], [-2.44, -12.84, 28.83], [-6.85, -14.81, 28.63], [-3.06, -14.83, 28.65], [-3.63, -16.85, 28.45], [-1.16, -15.53, 28.05], [-3.0, -11.01, 27.88], [-6.73, -11.02, 27.9], [-7.41, -12.99, 27.66], [-4.85, -11.78, 27.36], [-6.02, -15.72, 26.89], [-3.55, -14.47, 26.63], [-2.23, -11.85, 26.12], [-2.17, -17.19, 25.85], [-4.06, -12.66, 25.62], [-0.3, -12.66, 25.64], [-0.9, -14.67, 25.45], [-5.95, -13.34, 25.04], [-2.79, -15.37, 24.9], [-6.54, -15.35, 24.85], [-4.67, -10.83, 24.6], [-4.63, -16.16, 24.36], [-3.23, -13.56, 23.89], [-0.81, -12.26, 23.64], [-2.03, -16.18, 23.11], [-7.03, -14.96, 22.83], [-3.88, -17.04, 22.63], [-0.12, -16.95, 22.52], [-5.73, -12.43, 22.32], [-3.19, -11.23, 22.11], [-0.04, -13.23, 21.83], [-3.86, -13.18, 21.9], [-4.54, -15.08, 21.89], [-1.93, -13.9, 21.44], [-0.52, -11.44, 20.92], [-0.74, -16.51, 20.58], [-5.24, -9.82, 31.79], [-2.62, -8.55, 31.62], [-7.13, -10.38, 31.59], [-3.24, -10.54, 31.79], [-1.37, -5.92, 31.19], [-6.39, -4.65, 31.0], [-3.3, -6.69, 31.04], [-6.95, -6.65, 30.97], [-0.21, -8.56, 30.67], [-5.09, -7.49, 30.43], [-3.76, -4.94, 29.94], [-3.77, -10.1, 29.62], [-2.49, -7.52, 29.11], [-7.46, -6.32, 28.83], [-4.34, -8.29, 28.63], [-0.55, -8.31, 28.65], [-1.12, -10.33, 28.45], [-6.18, -9.01, 28.05], [-0.49, -4.48, 27.88], [-4.22, -4.5, 27.9], [-4.9, -6.47, 27.66], [-2.34, -5.25, 27.36], [-3.51, -9.2, 26.89], [-1.04, -7.95, 26.63], [-7.24, -5.33, 26.13], [-7.18, -10.67, 25.85], [-1.53, -6.15, 25.61], [-5.32, -6.14, 25.63], [-5.91, -8.15, 25.43], [-3.42, -6.81, 25.05], [-0.26, -8.85, 24.88], [-4.01, -8.83, 24.83], [-2.1, -4.34, 24.62], [-2.1, -9.63, 24.34], [-0.72, -7.04, 23.86], [-5.87, -5.79, 23.62], [-7.01, -9.65, 23.1], [-4.46, -8.45, 22.81], [-1.3, -10.47, 22.59], [-5.09, -10.44, 22.54], [-3.15, -5.98, 22.42], [-0.69, -4.71, 22.16], [-5.01, -6.69, 21.83], [-1.26, -6.64, 21.77], [-1.89, -8.58, 21.73], [-6.91, -7.35, 21.21], [-5.37, -4.88, 21.04], [-5.66, -9.93, 20.6]], "largest_force_eV_per_A": 0.022}, "notes_on_the_results": {"warnings": ["As has few states at its Fermi level, which its faces, strain or doping can therefore move, and it's calculated without spin–orbit coupling.", "The joined cell has rearranged, moving an atom of As in As by 1.8 Å, and another search could end elsewhere."]}, "run_times": ["structure search with the learned potential PET-MAD and D3 (240 atoms): 708 s on 16 vCPUs (AMD EPYC).", "r²SCAN+rVV10 relaxation of a slab in our DFT code, 8 runs (96 to 240 atoms): 94 to 3,891 s each on 16 vCPUs (AMD EPYC, Intel Xeon).", "r²SCAN+rVV10 single point of a slab in our DFT code, 3 runs (240 atoms): 334 to 470 s each on 60 vCPUs (AMD EPYC, Intel Xeon).", "r²SCAN+rVV10 single point of a slab in our DFT code, 4 runs (96 to 144 atoms): 105 to 253 s each on 16 vCPUs (AMD EPYC)."]}